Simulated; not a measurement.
{"material": "amorphous Al₅₄Y₂₄Si₂₂ oxide", "nominal_atomic_percent": {"Al": 20.69, "O": 61.69, "Si": 8.43, "Y": 9.2}, "how_its_cells_were_made": "The learned potential PET-MAD-S 1.6 cooled 6 melts of about 100 atoms (starting temperature 4000 to 4400 K) at 88 to 96 K/ps, with its pressure corrected to DFT's, to 45% of their starting temperature, and then to 300 K in a few ps. VASP, in r²SCAN+rVV10 without spin, then relaxed each glass's atoms and volume at 0 K. Springs kept the hot anions from pairing. So fast a quench leaves more disorder than a real glass has, and the composition may really crystallise or unmix.", "cell": "Number 4 of 6. One cell's values scatter about the glass's.", "atoms_in_the_cell": {"Al": 21, "O": 63, "Si": 9, "Y": 9}, "structure": {"method": "A learned potential's quench, last relaxed in r²SCAN+rVV10 by our DFT code.", "cubic_cell_side_angstrom": 10.897, "positions_angstrom": {"Al": [[5.88, 10.75, 3.18], [5.56, 8.43, 6.65], [3.98, 8.18, 3.39], [3.03, 10.6, 2.48], [10.5, 0.45, 5.97], [1.0, 1.53, 3.1], [10.26, 10.18, 3.23], [0.31, 10.87, 8.87], [1.15, 8.55, 1.82], [3.19, 10.72, 10.26], [0.14, 0.05, 0.61], [10.23, 4.31, 8.9], [4.0, 2.36, 3.67], [7.58, 6.99, 1.63], [5.74, 3.07, 6.6], [8.08, 6.5, 10.22], [3.38, 6.9, 5.71], [8.18, 7.44, 7.26], [6.08, 6.51, 3.87], [6.76, 4.04, 10.89], [3.34, 7.79, 8.66]], "O": [[0.46, 9.15, 8.4], [0.46, 1.82, 1.25], [0.07, 8.53, 3.21], [9.96, 3.73, 5.56], [0.55, 4.32, 1.14], [4.46, 0.7, 9.4], [3.45, 8.98, 9.92], [10.89, 3.02, 9.9], [4.38, 9.91, 3.59], [3.51, 3.58, 2.43], [9.61, 5.42, 10.09], [7.9, 2.89, 10.11], [7.71, 7.04, 3.37], [5.34, 1.52, 2.83], [8.94, 9.55, 4.26], [9.56, 10.67, 1.68], [8.61, 7.64, 8.96], [4.83, 2.69, 5.16], [3.76, 0.25, 0.97], [0.43, 9.2, 0.33], [2.71, 1.2, 3.5], [4.5, 6.56, 9.22], [6.01, 4.84, 3.76], [5.33, 4.49, 7.53], [9.02, 7.57, 0.73], [7.66, 5.35, 0.91], [2.81, 5.51, 6.59], [10.77, 5.56, 3.82], [8.75, 0.18, 6.39], [10.65, 0.81, 4.21], [6.63, 10.4, 1.61], [1.16, 6.91, 1.21], [3.5, 5.55, 0.88], [2.6, 3.11, 10.89], [0.91, 3.23, 3.67], [9.16, 3.52, 3.14], [9.81, 0.17, 9.98], [6.36, 7.02, 7.53], [7.14, 2.89, 1.48], [7.37, 3.42, 5.89], [0.6, 9.9, 5.89], [6.23, 1.68, 7.65], [7.31, 8.75, 6.11], [10.79, 1.09, 7.58], [6.96, 0.12, 9.57], [1.16, 7.35, 6.44], [9.7, 8.12, 6.55], [2.94, 8.75, 2.0], [1.53, 0.36, 10.08], [1.18, 10.63, 2.28], [6.66, 7.67, 0.22], [3.77, 8.09, 7.0], [5.1, 7.46, 5.08], [5.5, 9.96, 7.53], [8.5, 5.88, 6.29], [5.08, 3.51, 0.09], [0.36, 5.06, 7.75], [1.88, 6.81, 8.83], [5.25, 7.32, 2.51], [8.96, 3.69, 7.88], [2.81, 7.02, 4.06], [6.8, 0.07, 4.62], [6.79, 5.35, 9.53]], "Si": [[5.69, 5.78, 8.4], [10.42, 3.98, 4.04], [1.54, 6.04, 7.41], [7.92, 10.11, 5.38], [3.73, 3.96, 0.84], [0.28, 8.68, 6.86], [8.67, 4.26, 6.4], [5.72, 0.33, 8.45], [1.02, 3.05, 0.27]], "Y": [[9.24, 3.63, 0.94], [4.46, 7.48, 0.47], [9.63, 7.33, 4.42], [6.95, 3.02, 3.65], [8.21, 9.66, 0.2], [1.82, 5.43, 2.62], [8.55, 1.53, 8.55], [0.06, 7.32, 10.27], [5.79, 1.27, 0.55]]}}, "density": {"method": "The volume that VASP's r²SCAN+rVV10 gave after the learned potential's quench.", "known_error": "It was 4% from the measured density (root mean square) in 45 oxide glasses and dense films.", "g_per_cm3": 3.37}, "thermal_conductivity": {"method": "Calculated by the harmonic theory of Allen and Feldman, in r²SCAN+rVV10 without spin, by our plane-wave PAW DFT code. That relaxed the cell's atoms again at its volume, to 0.003 eV/Å, and found its force constants by perturbation theory, at 500 eV and Γ. They were interpolated to 4×4×4 wavevectors, with the long-ranged forces of the Born charges. A mode's diffusivity sums its couplings to the others by the heat flux, and we gave that sum's delta function a Gaussian's standard deviation of 1.4 meV, which is four spacings of the lower half of the modes. The modes have Bose–Einstein statistics, and the structure is frozen at every temperature. Anharmonicity, the long free paths of sound waves, any electrons' heat and a film's interfaces are left out.", "known_error": "It usually reads low, and it failed its check on films. For about 55 bulk oxide glasses at room temperature, it gave a median 0.8 of the measured value, and 0.65 to 1.1 for eight in ten. About a quarter of those were measured as diffusivities, which we multiplied by our own heat capacities. For 19 oxide and nitride films the median was 0.8 too, but that range was 0.5 to 1.6, and it predicted the changes between one laboratory's films no better than assuming none. In–Zn and In–Ga–Zn oxides read 0.45 to 0.75, and no oxide of Hf or Zr could be checked. Other temperatures are nearly unchecked, and the cold values can be much lower still, as Si₃N₄'s was at 100 K.", "at_300_k_w_per_m_k": 0.945, "along_x_y_and_z_at_300_k_w_per_m_k": [0.997, 0.857, 0.98], "by_temperature_w_per_m_k": {"100 K": 0.427, "150 K": 0.622, "200 K": 0.765, "250 K": 0.869, "300 K": 0.945, "400 K": 1.04, "500 K": 1.1, "600 K": 1.14}}, "dielectric_response": {"method": "Perturbation theory in r²SCAN+rVV10 by our DFT code, on a shifted 2×2×2 mesh, with the ions' part from the harmonic modes at Γ. One soft mode can dominate that part in a cell.", "known_error": "These weren't themselves checked against measurements. In 356 oxide cells both constants were a median 2% above those of a method in VASP, whose static constant erred by about 25% against measured oxides. That one was 1.6 to 1.8 times too high for five of nine films with much La or Zr, and only 0.4 to 0.6 of the four highest measured constants, those of Nb₂O₅, SrTa₂O₆, LaLuO₃ and a bismuth borate.", "electronic_dielectric_constant": 2.81, "static_dielectric_constant": 8.92, "mean_born_charges_e": {"Al": 2.73, "O": -1.86, "Si": 3.12, "Y": 3.56}}, "run_times": ["r²SCAN+rVV10 relaxation, perturbation theory with a field and Allen–Feldman sums in our DFT code (102 atoms): 415 s on 16 vCPUs (AMD EPYC)."]}